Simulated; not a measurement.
{"formula": "YP5", "space_group": "P2_1/m", "property": "Bader charges", "method": {"name": "r²SCAN, with Bader's analysis of the density", "program": "our DFT code", "known_error": "In our tests on over 100 crystals, our DFT code's and VASP's mean charges of an element differed by 0.01 e in the median, and by about 0.3 e at most, in perchlorates, where our DFT code's match a calculation with all the electrons."}, "notes": ["Sites are numbered by element in the order of the structure's list, and are given only where an element's atoms differ by 0.05 e or more.", "A Bader charge is not an oxidation state: in a salt it's usually smaller, and in an alloy it also counts how the atoms share the space.", "Our own script averages the atoms' charges, and gives any maximum of the density on a bond between two like atoms of a non-metal or metalloid to those atoms."], "caution": "The crystal's structure or ground state is in some doubt; see the notes after the results.", "structure": {"cell": {"a": 4.97, "b": 9.419, "c": 5.367, "beta": 102.24}, "sites": [["Y", "2e", 0.0031, 0.25, 0.3476], ["P", "2e", 0.2811, 0.25, 0.8938], ["P", "4f", 0.288, 0.5287, 0.4035], ["P", "4f", 0.3846, 0.5919, 0.0456]], "relaxed_in": "r²SCAN", "starting_structure": "a calculated one from the Materials Project"}, "values": {"mean_charges_e": {"Y": 1.89, "P": -0.38}, "charges_of_unlike_sites_e": {"P1": -0.5, "P2": -0.49, "P3": -0.21}, "mean_basin_volumes_Å3": {"Y": 15.7, "P": 21.4}}, "ground_state": {"method": "r²SCAN", "program": "our DFT code", "energy_above_hull_meV_per_atom": 0, "magnetic_order": "none"}, "notes_on_the_results": {"notes": ["The remaining notes are on the crystal's structure and ground state.", "In r²SCAN, a gap as narrow as this crystal's is often half the real one, or less."]}, "run_times": {"this_property": ["Our DFT code, r²SCAN single point with Bader charges (12 atoms, 168 k-points): 15 s on 4 vCPUs (AMD EPYC)."]}}